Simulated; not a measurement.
{"formula": "Ti5Rh", "space_group": "P4/mmm", "property": "magnetic ground state among collinear orders", "method": {"name": "r²SCAN", "program": "dft", "known_error": "On metals with no moment on V to Ni or in an f shell in our tests, it told rightly whether a magnet has a net moment or is an antiferromagnet in 4 of 7, gave moments to 7 of 18 that have no magnetic order, and made weak magnets' moments several times too large. Its competing phases and elements may have used any of our builds. Put on one zero, their energies agreed within 0.13 meV per atom in nine of ten, but about one magnetic run in fifty ended in another state."}, "notes": ["The moments are spins alone, and a site's is that within a sphere whose radius is about 0.4 of its atom's shortest bond.", "A label such as Ti1 counts that element's sites, in the structure's order.", "r²SCAN can give a metal moments that are too large, or that the real one lacks, and can choose the wrong order."], "caution": "Some of these results are doubtful; see the notes after them.", "values": {"magnetic_order": "antiferromagnetic", "kind_of_order_is_decided_in_this_method": true, "net_moment_μB_per_formula_unit": 0.0, "site_moments_μB": {"Ti1": [0.96, -0.96], "Ti2": [0.11, -0.11]}, "list_of_orders": [{"order": "the ground state's order (spins opposed in all of the Ti1–Ti1 pairs at 3.03 Å and all at 10.65 Å)", "energy_meV_per_magnetic_atom": -58}, {"order": "spins opposed in all of the Ti1–Ti1 pairs at 3.03 Å and none at 10.65 Å", "energy_meV_per_magnetic_atom": -57}, {"order": "spins opposed in half of the Ti1–Ti1 pairs at 3.03 Å and all at 10.65 Å (0.6 μB on Ti)", "energy_meV_per_magnetic_atom": -14.1}, {"order": "no moments", "energy_meV_per_magnetic_atom": 0}]}, "structure": {"cell": {"a": 3.04, "c": 10.659}, "sites": [["Ti", "1a", 0, 0, 0], ["Ti", "2g", 0, 0, 0.3512], ["Ti", "2h", 0.5, 0.5, 0.1825], ["Rh", "1d", 0.5, 0.5, 0.5]], "relaxed_in": "r²SCAN", "starting_structure": "a calculated one from the Alexandria database"}, "ground_state": {"method": "r²SCAN", "program": "dft", "energy_above_hull_meV_per_atom": 50}, "notes_on_the_results": {"notes": ["By their coarse meshes of k-points, the list's energies can be several meV off.", "Spins are opposed in all of the Ti1–Ti1 pairs at 3.04 Å and in none at 4.30 Å. The spins form alternating (111) layers, 2.1 Å apart.", "This is the lowest state found from 14 collinear starts. The list's distances and energies, per magnetic atom, are from rougher runs with fewer k-points, on the structure relaxed from parallel spins. With the two compared states relaxed and with the full k-points, this state lies 60 meV per magnetic atom below the state without moments. The atoms that count as magnetic here are 1/5 of the Ti."]}}